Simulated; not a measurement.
{"material": "amorphous SiO₂/largely crystalline HfO₂ with an oxide layer of 75% Ta and 25% Be", "family": "dipole layers between amorphous silica and largely crystalline hafnia", "design": {"dopant": "Ta", "codopant": "Be", "share": 25}, "added_cations_1e14_per_cm2": {"Be": 1.81, "Ta": 5.44}, "method": "Learned potentials made this structure. NEP89 quenched the two films, and PET-MAD relaxed them, and then, with every mass set to 25 u, melted the middle of the stack at 5000 K, held it at 3200 K for 4.5 ps, cooled it to 1400 K in 9 ps and then to 100 K, and relaxed it. r²SCAN at 500 eV (PAW, Γ point, dipole correction) then relaxed it for up to 12 steps, towards 0.12 eV/Å. Atoms tagged 0 stayed where the potentials put them, and those tagged 2 moved as one body. The undoped stacks' and crystalline oxides' values were calculated beforehand in the DFT code, with the same PAW files. A threshold shift is the vacuum step of a blank, which is the same stack with a layer of HfO₂, less this stack's.", "check_against_measurements": "This method missed its check: for six elements, differences between mean shifts were 0.32 V off, where 0.25 was allowed and predicting no change gives 0.44. That supports a large change's direction, and not its size. The other quantities are unchecked. No measured shift was compared for Be.", "limits": "There is no silicon channel, gate metal or fixed charge, and the layer was put at the interface by hand. The potentials have no explicit long-range electrostatics. PET-MAD's energies favour large dipoles more than r²SCAN's do, so it probably exaggerates differences between layers. The slab's free faces can set its gap. The melt's height is fixed by an assumed volume for each oxide, which the added thickness mostly repeats.", "note": "This is one small glass. Its step scatters from glass to glass by 0.6 to 1.2 V, depending on the layer, so only the mean of many is a prediction. A state's shares are as the DFT code divides it among the atoms, and another division would give other shares.", "zero_of_the_shifts": "The blank only adds HfO₂ to HfO₂, which should shift nothing, yet its vacuum step lies 0.26 ± 0.05 V from that of the stack with no layer, for an unknown cause. So the zero of these shifts is unsure by about that much, and those from the blank were mostly more negative than the measured ones. This layer's mean shift is negative from the blank and positive from the stack with no layer, so the calculation doesn't show which way it moves a threshold.", "threshold_shift_of_all_cells_V": {"mean": -0.051, "standard_error": 0.069, "cells": 128, "mean_from_the_stack_with_no_layer": 0.214}, "r2SCAN": {"vacuum_step_hafnia_less_silica_eV": -0.274, "slab_gap_eV": 3.381, "highest_filled_state_shares": {"O": 0.95, "Si": 0.0, "Hf": 0.05, "Ta": 0.0, "Be": 0.0}, "lowest_empty_state_shares": {"O": 0.33, "Si": 0.01, "Hf": 0.03, "Ta": 0.63, "Be": 0.0}, "threshold_shift_V": -2.112, "largest_force_left_eV_per_angstrom": 0.058, "dopants": {"Be": {"effective_coordination_number": 2.91, "oxygen_bond_angstrom": 1.524, "share_of_its_oxygens_on_Si": 0.67, "share_of_its_oxygens_on_Hf": 0.33}, "Ta": {"effective_coordination_number": 4.78, "oxygen_bond_angstrom": 1.92, "share_of_its_oxygens_on_Si": 0.46, "share_of_its_oxygens_on_Hf": 0.46}}, "Si_O_Si_bridges": 40, "oxygens_on_one_Si": 16, "O_O_bonds": 0}, "structure_from_the_learned_potentials": {"cell_angstrom": [10.5, 10.5, 29.0], "elements": "O Si Si Si O O O Si O O O Si Si O Si O Si Si Si O Si O O Si O O O Si Si O O O O O Si O O Si O O Si O O O O Si O O Si O O O O Si O Si O O O Si Si O O Si O O O O O O O O Hf O O Hf O O O O Hf O O Hf Hf O Hf O O O Hf O Hf O O O O O Hf O Hf O O O Hf O O Hf O O Hf Hf O O Hf O O O O Hf Hf O O O O Hf O Hf O O Hf O O O Hf O O O Hf O Hf O O Hf Ta Ta O Be O O O Ta O O Ta Ta Ta O O O O O O O Be O O O O", "tags": "1110001111100100011011100101100111000101100000110010101100000111001000012121221112122112221111122121211122121111212222112211112222121122222211211111111111111111111111111", "positions_angstrom": [[4.312, 10.417, 11.07], [7.783, 7.8, 13.613], [6.614, 7.142, 9.073], [1.159, 3.825, 5.872], [6.919, 7.622, 5.888], [6.469, 1.469, 6.11], [3.761, 3.964, 9.729], [9.776, 2.617, 10.448], [1.242, 7.714, 13.539], [7.107, 0.26, 10.947], [4.725, 5.75, 11.282], [8.874, 3.632, 6.198], [10.361, 4.846, 8.373], [6.772, 7.503, 14.882], [3.841, 4.795, 5.676], [1.033, 4.197, 7.459], [7.846, 0.888, 6.787], [7.264, 1.413, 9.706], [3.328, 9.577, 10.097], [4.77, 3.497, 5.277], [8.475, 6.958, 11.057], [10.182, 1.064, 10.092], [3.413, 8.058, 10.714], [8.081, 8.376, 6.772], [1.217, 0.791, 8.109], [10.412, 3.915, 9.704], [1.856, 8.238, 7.29], [5.543, 0.894, 11.319], [0.591, 10.449, 9.318], [8.982, 2.022, 6.491], [10.392, 9.069, 8.742], [9.993, 6.336, 11.332], [5.864, 7.855, 10.346], [8.677, 8.521, 10.852], [2.26, 1.358, 7.006], [3.602, 4.779, 7.275], [3.718, 9.927, 8.5], [10.202, 3.214, 13.558], [2.317, 4.683, 5.084], [8.193, 2.649, 10.101], [3.667, 4.541, 11.23], [7.567, 8.204, 8.331], [1.594, 2.268, 5.858], [10.159, 4.002, 5.246], [4.715, 6.122, 5.355], [6.066, 3.047, 6.16], [7.636, 6.68, 12.428], [5.715, 1.855, 9.986], [0.318, 7.854, 7.766], [0.245, 6.421, 8.539], [1.786, 10.007, 10.32], [8.157, 9.908, 6.231], [2.224, 5.329, 11.579], [4.162, 3.597, 8.218], [10.015, 2.863, 12.002], [4.729, 7.359, 11.444], [7.372, 3.883, 5.636], [3.384, 2.216, 7.819], [7.768, 0.681, 8.372], [3.17, 9.232, 7.123], [5.41, 7.195, 6.364], [3.901, 3.384, 12.303], [7.718, 6.17, 9.826], [2.037, 8.148, 14.92], [5.585, 6.609, 7.88], [2.811, 0.039, 6.23], [5.588, 1.5, 12.771], [9.612, 7.793, 6.645], [8.996, 4.578, 7.52], [4.389, 8.449, 6.432], [5.712, 3.369, 7.732], [7.584, 9.284, 13.084], [4.17, 0.041, 23.487], [8.178, 5.253, 16.159], [5.642, 0.042, 22.102], [3.233, 0.035, 19.856], [2.877, 8.798, 23.86], [8.162, 7.04, 21.908], [4.17, 3.416, 17.8], [10.033, 7.606, 19.539], [0.638, 5.487, 18.412], [8.165, 3.541, 21.909], [1.808, 1.492, 16.547], [4.17, 3.541, 23.49], [6.754, 5.294, 22.394], [6.948, 8.546, 20.145], [3.213, 7.02, 19.896], [5.637, 7.042, 22.1], [0.071, 1.791, 23.91], [0.07, 8.792, 23.913], [5.608, 2.017, 18.491], [1.689, 5.413, 20.259], [0.665, 1.628, 18.466], [7.351, 7.484, 17.839], [4.528, 0.314, 17.992], [2.916, 0.042, 21.902], [5.318, 8.79, 23.916], [4.368, 8.709, 19.552], [9.422, 3.541, 23.491], [4.162, 1.252, 15.135], [1.503, 5.296, 22.388], [4.202, 1.91, 19.967], [1.43, 5.018, 16.658], [6.73, 2.149, 20.147], [1.507, 1.793, 22.387], [0.386, 7.044, 22.098], [2.89, 6.791, 15.233], [6.757, 1.791, 22.396], [4.184, 5.344, 19.627], [1.837, 8.825, 20.245], [3.139, 10.498, 16.385], [8.179, 6.934, 19.781], [5.642, 3.542, 22.103], [9.236, 5.152, 18.945], [1.506, 8.794, 22.386], [0.391, 0.043, 22.097], [0.068, 5.293, 23.913], [5.315, 5.293, 23.916], [1.444, 3.537, 18.622], [3.105, 3.66, 19.764], [9.42, 7.042, 23.49], [8.168, 0.035, 21.91], [9.576, 2.292, 19.387], [7.06, 0.264, 18.193], [7.185, 3.26, 17.772], [8.146, 3.556, 19.727], [2.914, 3.544, 21.906], [9.425, 0.039, 23.489], [8.128, 5.294, 23.864], [8.131, 1.794, 23.865], [0.728, 8.651, 18.348], [2.874, 5.298, 23.859], [7.414, 1.474, 15.839], [4.939, 8.72, 16.583], [6.755, 8.792, 22.393], [2.91, 7.051, 21.904], [0.389, 3.544, 22.098], [2.878, 1.794, 23.859], [4.167, 7.044, 23.488], [5.318, 1.791, 23.916], [6.011, 9.02, 18.396], [8.784, 3.345, 14.311], [8.128, 8.791, 23.866], [3.344, 4.81, 16.426], [4.796, 7.565, 15.085], [0.859, 6.141, 12.548], [10.156, 7.112, 17.096], [7.874, 9.524, 11.629], [1.731, 1.532, 20.219], [4.988, 5.996, 16.062], [9.979, 10.313, 18.208], [8.541, 0.375, 16.98], [2.066, 10.298, 18.254], [0.316, 4.771, 13.613], [7.632, 3.383, 15.813], [8.526, 7.104, 16.244], [4.59, 2.659, 14.026], [9.154, 7.376, 14.412], [3.316, 9.156, 14.67], [0.669, 2.189, 14.248], [2.091, 7.067, 18.245], [1.405, 8.979, 16.165], [7.08, 5.305, 20.31], [6.028, 3.584, 14.864], [0.614, 1.913, 15.708], [3.312, 3.826, 14.781], [4.847, 7.641, 13.034], [8.479, 9.258, 16.18], [9.821, 1.909, 16.633]]}, "structure_after_r2SCAN": {"cell_angstrom": [10.5, 10.5, 29.0], "elements": "O Si Si Si O O O Si O O O Si Si O Si O Si Si Si O Si O O Si O O O Si Si O O O O O Si O O Si O O Si O O O O Si O O Si O O O O Si O Si O O O Si Si O O Si O O O O O O O O Hf O O Hf O O O O Hf O O Hf Hf O Hf O O O Hf O Hf O O O O O Hf O Hf O O O Hf O O Hf O O Hf Hf O O Hf O O O O Hf Hf O O O O Hf O Hf O O Hf O O O Hf O O O Hf O Hf O O Hf Ta Ta O Be O O O Ta O O Ta Ta Ta O O O O O O O Be O O O O", "tags": "1110001111100100011011100101100111000101100000110010101100000111001000012121221112122112221111122121211122121111212222112211112222121122222211211111111111111111111111111", "positions_angstrom": [[4.319, 10.346, 11.07], [7.717, 7.713, 13.563], [6.619, 7.13, 9.061], [1.159, 3.825, 5.872], [6.919, 7.622, 5.888], [6.469, 1.469, 6.11], [3.725, 3.93, 9.717], [9.769, 2.6, 10.429], [1.177, 7.684, 13.438], [7.12, 0.194, 10.925], [4.724, 5.713, 11.212], [8.874, 3.632, 6.198], [10.361, 4.846, 8.373], [6.715, 7.417, 14.832], [3.841, 4.795, 5.676], [1.033, 4.197, 7.459], [7.846, 0.888, 6.787], [7.263, 1.378, 9.719], [3.322, 9.547, 10.083], [4.77, 3.497, 5.277], [8.457, 6.867, 11.042], [10.169, 1.048, 10.077], [3.398, 8.009, 10.633], [8.081, 8.376, 6.772], [1.217, 0.791, 8.109], [10.4, 3.886, 9.672], [1.856, 8.238, 7.29], [5.55, 0.821, 11.315], [0.592, 10.445, 9.315], [8.982, 2.022, 6.491], [10.392, 9.069, 8.742], [9.942, 6.185, 11.329], [5.866, 7.842, 10.324], [8.698, 8.426, 10.843], [2.26, 1.358, 7.006], [3.602, 4.779, 7.275], [3.718, 9.927, 8.5], [10.205, 3.156, 13.528], [2.317, 4.683, 5.084], [8.179, 2.621, 10.123], [3.666, 4.504, 11.221], [7.567, 8.204, 8.331], [1.594, 2.268, 5.858], [10.159, 4.002, 5.246], [4.715, 6.122, 5.355], [6.066, 3.047, 6.16], [7.553, 6.6, 12.368], [5.71, 1.798, 9.99], [0.318, 7.854, 7.766], [0.245, 6.421, 8.539], [1.79, 10.005, 10.312], [8.157, 9.908, 6.231], [2.222, 5.272, 11.588], [4.162, 3.597, 8.218], [10.061, 2.869, 11.958], [4.708, 7.318, 11.382], [7.372, 3.883, 5.636], [3.384, 2.216, 7.819], [7.768, 0.681, 8.372], [3.17, 9.232, 7.123], [5.41, 7.195, 6.364], [3.944, 3.334, 12.259], [7.705, 6.123, 9.779], [1.977, 8.08, 14.828], [5.585, 6.609, 7.88], [2.811, 0.039, 6.23], [5.602, 1.413, 12.766], [9.612, 7.793, 6.645], [8.996, 4.578, 7.52], [4.389, 8.449, 6.432], [5.712, 3.369, 7.732], [7.541, 9.197, 13.032], [4.094, -0.07, 23.383], [8.19, 5.125, 16.09], [5.566, -0.069, 21.998], [3.183, -0.068, 19.771], [2.801, 8.688, 23.755], [8.086, 6.929, 21.803], [4.103, 3.316, 17.696], [9.959, 7.498, 19.421], [0.57, 5.39, 18.314], [8.089, 3.43, 21.804], [1.759, 1.372, 16.465], [4.094, 3.431, 23.385], [6.678, 5.183, 22.289], [6.882, 8.441, 20.044], [3.135, 6.93, 19.794], [5.561, 6.932, 21.995], [-0.005, 1.68, 23.806], [-0.006, 8.682, 23.808], [5.545, 1.921, 18.391], [1.622, 5.319, 20.152], [0.618, 1.532, 18.376], [7.289, 7.379, 17.739], [4.504, 0.202, 17.917], [2.84, -0.068, 21.797], [5.242, 8.679, 23.811], [4.303, 8.604, 19.46], [9.346, 3.43, 23.386], [4.151, 1.162, 15.109], [1.427, 5.185, 22.284], [4.127, 1.814, 19.856], [1.358, 4.907, 16.562], [6.657, 2.044, 20.036], [1.431, 1.683, 22.282], [0.31, 6.934, 21.993], [2.809, 6.703, 15.115], [6.681, 1.681, 22.291], [4.1, 5.258, 19.48], [1.762, 8.714, 20.138], [3.107, 10.384, 16.319], [8.108, 6.82, 19.688], [5.566, 3.432, 21.998], [9.172, 5.051, 18.863], [1.43, 8.683, 22.281], [0.315, -0.068, 21.992], [-0.008, 5.182, 23.808], [5.239, 5.182, 23.811], [1.39, 3.437, 18.539], [3.043, 3.573, 19.67], [9.344, 6.931, 23.385], [8.092, -0.075, 21.805], [9.502, 2.201, 19.239], [7.028, 0.148, 18.092], [7.133, 3.157, 17.677], [8.076, 3.454, 19.638], [2.838, 3.433, 21.801], [9.348, -0.071, 23.384], [8.052, 5.183, 23.759], [8.055, 1.683, 23.76], [0.669, 8.552, 18.261], [2.798, 5.187, 23.754], [7.358, 1.352, 15.733], [4.854, 8.616, 16.514], [6.679, 8.681, 22.288], [2.834, 6.94, 21.799], [0.313, 3.433, 21.993], [2.802, 1.684, 23.754], [4.091, 6.933, 23.384], [5.242, 1.681, 23.811], [5.96, 8.921, 18.317], [8.751, 3.251, 14.206], [8.052, 8.68, 23.761], [3.277, 4.717, 16.36], [4.73, 7.481, 15.006], [0.826, 6.057, 12.544], [10.112, 7.016, 16.99], [7.881, 9.443, 11.596], [1.653, 1.406, 20.117], [4.913, 5.899, 15.954], [9.949, 10.234, 18.098], [8.497, 0.265, 16.883], [2.04, 10.178, 18.16], [0.327, 4.706, 13.65], [7.632, 3.247, 15.746], [8.474, 6.978, 16.166], [4.573, 2.573, 14.002], [9.096, 7.26, 14.323], [3.27, 9.07, 14.583], [0.665, 2.1, 14.174], [2.027, 6.969, 18.13], [1.35, 8.893, 16.077], [6.998, 5.197, 20.199], [6.009, 3.493, 14.826], [0.58, 1.813, 15.63], [3.267, 3.724, 14.721], [4.805, 7.599, 12.962], [8.466, 9.15, 16.089], [9.757, 1.837, 16.503]]}, "run_times": ["melt and quench of 2 cells with the learned potential PET-MAD, 64 runs (169 atoms): 2,091 to 5,476 s each on 4 vCPUs (AMD EPYC, Intel Xeon).", "r²SCAN relaxation, 128 runs (169 atoms): 141 to 1,250 s each on 16 vCPUs (AMD EPYC, Intel Xeon).", "HSE06 single point, 4 runs (169 atoms): 439 to 1,078 s each on 16 vCPUs (AMD EPYC, Intel Xeon)."]}